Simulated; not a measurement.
{"step": "Ta(NH3)F3* → Ta(NH2)F3* + H*", "face": "ε-TaN(10-11)", "about": "Part of a network of reactions for the thermal atomic layer deposition of TaN on itself. The slab was cut from the crystal at rev-vdW-DF2's lattice (a = 5.210, c = 2.913 Å), and is 9.2 Å thick, with its lowest 58% of atoms held and N outermost. In rev-vdW-DF2 it had the lowest surface energy of 12 endings with the film's own formula, of 4 low-index faces that aren't polar, each in its smallest cell. In rev-vdW-DF2's tests of this slab with Cl, CO and an adatom, a finer k-mesh than the energies' moved an energy of adsorption by up to 0.02 eV (0.7%), a wider cell (where the site was the same) by 0.006 eV (0.3%), and more held layers by 0.03 eV (1.1%), where the percentages are of those energies' mean size. Vibrations are taken on a rigid slab, so by the reduced mass the stretch of a bond to one of its N, other than H's, can be a quarter or more too low. The film is taken to be this form of the crystal, though it may grow in another, or be amorphous.", "method": "Plane-wave PAW DFT in our DFT code. rev-vdW-DF2 made the structures and vibrations, from starts that learned potentials proposed, and r²SCAN+rVV10, optB88-vdW and RPBE are single points on those structures. optB88-vdW is close kin to rev-vdW-DF2, so their agreement shows little, and RPBE has no dispersion, so it binds large fragments too weakly. A star marks what is adsorbed. Each fragment is alone in its cell on a clean face, where a film that grows is crowded and rough. Energies are electronic, with no zero-point energy unless they say so. The slab is Ta48N48, with its lowest 56 atoms held, in a cell of 1.12 nm² by 25 Å, with a dipole correction. Its k-mesh is 2×2 shifted for structures and 3×3 shifted for energies, which are extrapolated from a Gaussian smearing of 0.2 eV. Each energy had a search for lower electronic states. rev-vdW-DF2's also tested for a magnet, and the other methods have spin only where it found one. Wavenumbers are with the slab held still, so by the reduced mass the stretch of a bond to one of its atoms is too low, by up to about half where that atom is much the lighter. Reactants and products are each at their lowest found, and apart, from runs that aren't among those timed here. Atoms count as bonded within 1.22 times the sum of their covalent radii plus 0.1 Å, and hollows of different stacking aren't told apart.", "search": "The learned potential PET-MAD began 18 scans and 40 guesses with the bonds half made, and refined the lowest, which it also tried at 24 other places. Another learned potential climbed from 32 copies of the lowest tops. DFT tried 4 of the lowest paths, and a lower one may exist. Moves between sites and conformers are taken to be faster than the step. One calculator jumped between all these structures, which is the likely cause of any warning on its trajectory's energy.", "known_errors": ["Against 15 barriers of small molecules on Ru, Rh, Ir and NiAl, derived from measurements (three are those of functionals that match molecular beams, one of them RPBE), the mean absolute error was 0.41 eV (46% of the mean size) in rev-vdW-DF2, 0.50 (55%) in r²SCAN+rVV10, 0.35 (39%) in optB88-vdW and 0.16 (18%) in RPBE. On average rev-vdW-DF2 put the 7 from the gas 0.56 eV (77%) too low, the 5 splittings on the surface 0.29 eV (31%) too low and the 3 recombinations 0.28 eV (22%) too high. In rev-vdW-DF2, 29 differences between them of over 0.2 eV (0.87 on average) were 58% off, and 86% had the right sign. So rev-vdW-DF2 missed our pass mark (0.2 eV and 25%, with differences under 50% off and 85% right in sign). RPBE met it. Trends between faces are barely tested. No measured case had a halogen, a precursor or a large ligand, or was on Mo or a silicide.", "In all 26 whole reactions that were checked against tabulated enthalpies (of metal halides, carbonyls and RuO₄), all four methods put the way from the gaseous precursor to the film too far uphill, by a mean 1.6 to 1.9 eV a molecule (47% to 57% of the mean size). Their spread doesn't show this error, and how it's shared among the steps is unknown.", "A random 162 steps were searched again on PET-MAD alone, about three times as hard and from another seed. In rev-vdW-DF2 its top was over 0.1 eV lower (about 14% of a typical barrier) in 24, and that much higher in 11. Only 10 of the lower ones were converged saddles that lead to the products, and those were at most 0.5 eV lower.", "As a test of the program alone, VASP made r²SCAN+rVV10 single points on the same structures for 1099 steps of smaller fragments without spin. Its barriers differed from our DFT code's by a mean 0.004 eV (0.6% of their mean size), and by at most 0.03."], "outcome": "The top is a saddle that was converged on DFT's forces, with a negative curvature along its mode. DFT relaxations from its two sides gave the structures before and after it. Those could stop at 0.05 eV/Å, so either may be a shelf and no true minimum.", "top_above_the_reactants_eV": {"rev-vdW-DF2": 0.78, "r²SCAN+rVV10": 0.84, "optB88-vdW": 0.79, "RPBE": 0.87, "range": "0.09 eV, 11% of their mean size (0.06 eV without RPBE)"}, "reaction_energy_eV": {"rev-vdW-DF2": -1.55, "r²SCAN+rVV10": -1.65, "optB88-vdW": -1.62, "RPBE": -1.47, "range": "0.18 eV, 11% of their mean size (0.10 eV without RPBE)", "signs": "agree"}, "rates": {"about": "By transition-state theory, at kT/h over the highest in free energy of the top and the two sides, with no tunnelling, diffusion or count of equivalent paths. Where two fragments meet, a constant is per site, and is to be multiplied by both coverages. The adsorbate's atoms vibrate harmonically on a rigid slab, with imaginary modes and those under 50 cm⁻¹ raised to that, which understates the entropy of what is loosely bound.", "°C": [200, 300, 400], "forward": {"rev-vdW-DF2_zero_point_change_to_the_top_eV": -0.22, "rev-vdW-DF2_prefactor_over_the_top_at_300_°C_per_s": "3.5e+12", "log10_rate_constant_per_s": {"rev-vdW-DF2": [6.5, 7.6, 8.4], "r²SCAN+rVV10": [5.9, 7.1, 8.0], "optB88-vdW": [6.4, 7.5, 8.3], "RPBE": [5.5, 6.8, 7.7], "range": [1.0, 0.8, 0.7], "range_without_RPBE": [0.6, 0.5, 0.4]}}, "backward": {"rev-vdW-DF2_zero_point_change_to_the_top_eV": -0.1, "rev-vdW-DF2_prefactor_over_the_top_at_300_°C_per_s": "1.5e+13", "log10_rate_constant_per_s": {"rev-vdW-DF2": [-10.7, -6.5, -3.5], "r²SCAN+rVV10": [-12.4, -7.8, -4.6], "optB88-vdW": [-11.6, -7.2, -4.1], "RPBE": [-10.8, -6.6, -3.6], "range": [1.7, 1.3, 1.1], "range_without_RPBE": [1.7, 1.3, 1.1]}}}, "in_rev-vdW-DF2": {"apart": {"Ta(NH3)F3*": "Ta to 2 N and 4 Ta; F to 1 Ta (×2)", "Ta(NH2)F3*": "Ta to 1 N and 4 Ta; F to 1 Ta (×2); N to 1 Ta", "H*": "H to 2 Ta"}, "along_the_path": {"before": {"eV_against_the_top_on_the_structures_mesh": -0.74, "parting_N5–H6_Å": 1.03, "bonded": "Ta to 2 N and 4 Ta; F to 1 Ta (×2)"}, "top": {"eV_against_the_top_on_the_structures_mesh": 0.0, "parting_N5–H6_Å": 1.41, "bonded": "Ta to 2 N and 4 Ta; F to 1 Ta (×2); H to 2 Ta"}, "after": {"eV_against_the_top_on_the_structures_mesh": -1.0, "parting_N5–H6_Å": 2.74, "bonded": "Ta to 2 N and 4 Ta; F to 1 Ta (×2); H to 2 Ta"}}, "at_the_top": {"bonds_to_the_slab_Å": {"Ta1–N(s)": [2.04, 2.23], "Ta1–Ta(s)": [3.02, 3.1, 3.14, 3.51], "F2–Ta(s)": [2.06], "F3–Ta(s)": [2.33], "H6–Ta(s)": [2.21, 2.26]}, "own_bonds_Å": {"Ta1–F2": 2.09, "Ta1–F3": 2.05, "Ta1–F4": 1.89, "Ta1–N5": 2.16, "N5–H7": 1.02, "N5–H8": 1.02}, "bader_charge_e": -0.15, "bader_charges_e": {"Ta1": 2.42, "F2": -0.72, "F3": -0.73, "F4": -0.65, "N5": -1.12, "H6": -0.08, "H7": 0.37, "H8": 0.36}, "work_function_eV": {"clean": 4.28, "with_it": 4.37}, "d_band_centre_of_the_bonded_atoms_when_clean_eV": 0.92, "largest_move_of_a_slab_atom_Å": 0.2, "wavenumbers_cm-1": "1358i 76 105 113 124 166 191 197 227 258 275 388 417 429 442 469 612 623 717 940 1195 1479 3355 3470", "structure_Å": "Ta1 0.00 0.00 1.23; F2 2.06 0.23 1.50; F3 0.23 2.03 1.39; F4 0.22 -1.17 2.69; N5 -1.88 0.71 2.01; H6 -2.17 1.17 0.71; H7 -1.80 1.51 2.64; H8 -2.62 0.08 2.33; Ta(s) -1.67 0.33 -1.27; Ta(s) 0.31 -2.32 -0.86; Ta(s) 0.33 2.87 -0.77; N(s) 0.41 0.80 -0.81; Ta(s) 2.56 0.20 -0.50; N(s) -1.21 -1.25 0.17; Ta(s) -2.85 2.90 -0.57"}}, "run_times": ["a search for a fragment's poses with the learned potential PET-MAD (104 atoms): 971 s on 16 vCPUs (Intel Xeon).", "a search for a step's saddles with the learned potential PET-MAD (104 atoms): 876 s on 16 vCPUs (AMD EPYC).", "rev-vdW-DF2 search for a saddle and its ends in our DFT code, with the learned potential PET-MAD choosing the steps, 2 runs (104 atoms): 1,228 to 3,290 s each on 16 vCPUs (Intel Xeon).", "rev-vdW-DF2 relaxation of a slab in our DFT code (96 atoms): 72 s on 16 vCPUs (AMD EPYC).", "rev-vdW-DF2 single point on a slab in our DFT code, with a search for lower electronic states, 3 runs (96 to 104 atoms): 51 to 1,028 s each on 16 vCPUs (AMD EPYC, Intel Xeon).", "r²SCAN+rVV10 single point on a slab in our DFT code, with a search for lower electronic states, 2 runs (96 to 104 atoms): 514 to 618 s each on 16 vCPUs (Intel Xeon).", "optB88-vdW single point on a slab in our DFT code, with a search for lower electronic states, 2 runs (96 to 104 atoms): 78 to 108 s each on 16 vCPUs (AMD EPYC).", "RPBE single point on a slab in our DFT code, with a search for lower electronic states, 2 runs (96 to 104 atoms): 153 to 157 s each on 16 vCPUs (Intel Xeon).", "searches for saddles and their ends with a learned potential, and not DFT (104 atoms): 24 s on one shared H100.", "rev-vdW-DF2 force constants of an adsorbate by finite differences in our DFT code, 2 runs (104 atoms): 559 to 1,129 s each on 16 vCPUs (AMD EPYC, Intel Xeon)."]}